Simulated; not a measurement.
{"formula": "K2YbCdAs2", "space_group": "P-4m2", "property": "orbital make-up of the electronic states", "method": {"name": "r²SCAN+rVV10, with Löwdin's projections of the states", "program": "our DFT code", "known_error": "In our tests on 61 crystals, our DFT code and VASP agreed within 0.05 eV on a centre and 1 point on a share nine times in ten, but another choice of orbitals often changes a share by 10 to 60% of itself, and typically moves a centre by 0.1 eV, or by 0.3 for an early metal's d and 0.7 for a metal's p."}, "notes": ["Our DFT code projects the states on free atoms' orbitals, made orthogonal by Löwdin's method, and our own script averages over energy, so counts and shares are approximate.", "A shell's centre is the mean energy of the middle 80% of its filled states, over all its element's atoms, and its marks are the means around their 10% and 90% points. Its count includes its share of the bonds, so a formally empty shell has one too.", "In our tests against measurement (in arXiv:1505.05245 and arXiv:2007.11150), r²SCAN put the d states of Zn and Cd 1.6 to 3.2 eV too high.", "Energies are from the valence-band top, and states are counted down to −12 eV, or −17 for K 3p, Yb 5d, Cd 4d, As 4s and As 4p. A shell may have gaps between its marks, so its centre is a mean and needn't be a level. Weight in a distant band can pull a mark far out, and the centre too.", "The shares of the highest filled and the lowest empty state are means over any states that are degenerate with them. Those within 0.3 eV can differ, since a flatter band nearby can outweigh that state.", "The rest of the states lies in shells that aren't named, such as most elements' outer s, or in no orbital, as between the atoms. Most metals' empty p shells aren't projected on, so their neighbours' counts and shares take in part of that weight.", "The d shell of Yb is wide enough to take in part of the neighbours' states, so its weight in the filled states can be too high.", "These states are calculated without spin–orbit coupling, which would split Yb 4f, and could mix or swap the make-up of the band edges.", "The remaining notes are on the crystal's structure and ground state.", "r²SCAN binds trivalent Yb too weakly, by about 0.6 eV for each Yb atom beyond its usual error, and divalent YbCl₂ by 0.4, in our tests against measurement.", "r²SCAN puts ytterbium's filled 4f states too high, so the real gap may be much wider than r²SCAN's.", "The ground state's two gaps alone don't show whether spin–orbit coupling has inverted the bands.", "With spin–orbit coupling a gap in r²SCAN+rVV10 is usually too narrow, unless the bands are inverted, so it needn't be nearer the real one than the gap without."], "structure": {"cell": {"a": 4.684, "c": 7.872}, "sites": [["K", "2g", 0, 0.5, 0.3615], ["Yb", "1a", 0, 0, 0], ["Cd", "1b", 0.5, 0.5, 0], ["As", "2g", 0, 0.5, 0.7961]], "relaxed_in": "r²SCAN+rVV10", "starting_structure": "a calculated one from the Open Quantum Materials Database"}, "values": {"filled_shells": {"K 3p": {"electrons_per_atom": 6.0, "centre_eV": -15.73, "lower_mark_eV": -15.8, "upper_mark_eV": -15.7}, "Yb 5d": {"electrons_per_atom": 2.0, "centre_eV": null, "lower_mark_eV": null, "upper_mark_eV": -1.9}, "Yb 4f": {"electrons_per_atom": 13.8, "centre_eV": -0.08, "lower_mark_eV": -0.1, "upper_mark_eV": 0.0}, "Cd 4d": {"electrons_per_atom": 10.0, "centre_eV": -9.53, "lower_mark_eV": -10.0, "upper_mark_eV": -9.2}, "As 4s": {"electrons_per_atom": 1.6, "centre_eV": -10.87, "lower_mark_eV": -11.3, "upper_mark_eV": -8.1}, "As 4p": {"electrons_per_atom": 4.3, "centre_eV": -2.56, "lower_mark_eV": -4.3, "upper_mark_eV": -1.9}}, "shares_within_0.3_eV_of_the_valence_band_top_percent": {"Yb 4f": 98, "As 4p": 1, "the rest": 1}, "shares_within_0.3_eV_of_the_conduction_band_bottom_percent": {"Yb 4f": 41, "As 4s": 12, "As 4p": 11, "Yb 5d": 2, "the rest": 33}, "shares_of_the_highest_filled_state_percent": {"Yb 4f": 97, "As 4p": 2, "Yb 5d": 1}, "shares_of_the_lowest_empty_state_percent": {"Yb 4f": 70, "As 4s": 8, "As 4p": 2, "the rest": 20}}, "ground_state": {"method": "r²SCAN+rVV10", "program": "our DFT code", "energy_above_hull_meV_per_atom": 0, "magnetic_order": "none"}, "notes_on_the_results": {"notes": ["Part of Yb 5d lies far down, among the s bands, which pull its lower mark down to −11.1 eV, and can pull its centre too, which comes out at −4.29 eV, so neither is given as a value.", "The highest energy at which K 3p holds most of the states is −15.60 eV, and the next band begins 4.05 eV above that."]}, "run_times": {"this_property": ["Our DFT code, r²SCAN+rVV10 single point with density of states (6 atoms, 144 k-points, 1,008-point k-mesh for the density of states): 30 s on 16 vCPUs (Intel Xeon)."]}}